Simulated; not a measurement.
{"material": "amorphous La₄₀Al₃₈Ge₂₂ oxide", "nominal_atomic_percent": {"Al": 14.56, "Ge": 8.43, "La": 15.33, "O": 61.69}, "how_its_cells_were_made": "The learned potential PET-MAD-S 1.6 cooled 6 melts of about 100 atoms (starting temperature 3500 to 4400 K) at 77 to 96 K/ps, with its pressure corrected to DFT's, to 45% of their starting temperature, and then to 300 K in a few ps. VASP, in r²SCAN+rVV10 without spin, then relaxed each glass's atoms and volume at 0 K. Springs kept the hot anions from pairing. So fast a quench leaves more disorder than a real glass has, and the composition may really crystallise or unmix.", "cell": "Number 6 of 6. One cell's values scatter about the glass's.", "atoms_in_the_cell": {"Al": 15, "Ge": 9, "La": 15, "O": 63}, "structure": {"method": "A learned potential's quench, last relaxed in r²SCAN+rVV10 by our DFT code.", "cubic_cell_side_angstrom": 11.176, "positions_angstrom": {"Al": [[8.82, 8.73, 3.42], [5.45, 9.27, 10.45], [3.44, 6.56, 10.56], [6.59, 1.94, 3.48], [5.67, 4.67, 4.51], [7.96, 5.76, 8.05], [0.97, 2.89, 2.57], [1.89, 7.06, 1.68], [10.28, 4.64, 8.36], [10.65, 1.22, 1.28], [5.28, 0.95, 9.55], [0.54, 3.55, 10.6], [0.93, 2.14, 7.5], [0.41, 4.0, 5.53], [8.43, 8.3, 9.55]], "Ge": [[1.07, 10.06, 7.21], [11.03, 5.95, 3.48], [8.8, 3.79, 4.07], [6.71, 7.6, 5.59], [6.41, 5.3, 10.28], [7.89, 2.14, 10.52], [2.65, 2.18, 9.81], [5.1, 10.96, 3.78], [2.84, 5.9, 4.76]], "La": [[7.2, 10.38, 7.28], [3.89, 4.43, 8.06], [10.32, 0.0, 9.53], [3.62, 8.37, 7.79], [5.32, 7.5, 2.25], [7.62, 10.46, 1.2], [10.09, 7.73, 6.16], [2.34, 9.23, 4.4], [4.16, 3.79, 1.27], [0.43, 7.37, 9.42], [10.18, 0.7, 4.85], [2.33, 10.12, 0.22], [8.97, 6.36, 0.94], [7.29, 2.69, 6.95], [3.36, 2.36, 4.91]], "O": [[0.27, 3.81, 7.39], [0.61, 2.12, 9.48], [0.14, 2.9, 0.98], [3.37, 6.1, 1.2], [6.54, 5.98, 0.77], [6.13, 6.5, 4.38], [9.17, 9.18, 8.19], [4.63, 5.14, 10.36], [2.25, 4.61, 5.77], [9.68, 8.2, 10.77], [5.76, 1.09, 4.88], [4.51, 10.52, 9.65], [1.13, 2.23, 5.65], [7.13, 9.42, 9.94], [7.8, 6.68, 6.6], [1.02, 8.2, 7.28], [1.68, 6.69, 3.63], [6.08, 0.54, 2.48], [7.96, 8.76, 5.02], [7.75, 6.61, 9.65], [8.6, 1.62, 9.02], [5.45, 9.44, 0.99], [2.74, 10.25, 6.66], [1.2, 9.89, 9.12], [8.33, 0.74, 6.21], [7.8, 8.13, 2.12], [0.12, 11.02, 0.44], [5.2, 9.26, 4.0], [2.73, 6.35, 8.87], [7.45, 3.83, 10.83], [10.17, 7.63, 3.66], [10.75, 4.86, 10.05], [3.38, 7.3, 5.65], [9.33, 5.09, 3.01], [2.73, 1.14, 0.01], [5.0, 3.89, 6.0], [6.01, 1.01, 7.97], [4.08, 5.23, 3.72], [9.9, 3.19, 5.28], [5.76, 8.48, 6.76], [2.69, 2.81, 2.66], [7.36, 4.18, 4.96], [5.61, 3.35, 3.17], [9.89, 6.35, 8.07], [3.39, 0.14, 3.79], [0.24, 9.87, 5.52], [4.45, 2.5, 9.76], [0.12, 1.37, 2.9], [9.11, 10.41, 3.04], [4.57, 7.84, 10.07], [0.18, 0.48, 7.42], [0.58, 4.21, 3.62], [6.3, 5.01, 8.46], [2.28, 3.83, 10.5], [2.65, 2.24, 7.98], [9.05, 1.33, 0.48], [0.23, 6.29, 1.69], [1.95, 7.61, 11.09], [8.67, 4.16, 8.03], [2.55, 8.68, 2.17], [10.91, 5.72, 5.3], [6.52, 1.09, 10.84], [8.3, 2.26, 3.3]]}}, "density": {"method": "The volume that VASP's r²SCAN+rVV10 gave after the learned potential's quench.", "known_error": "It was 4% from the measured density (root mean square) in 45 oxide glasses and dense films.", "g_per_cm3": 4.94}, "thermal_conductivity": {"method": "Calculated by the harmonic theory of Allen and Feldman, in r²SCAN+rVV10 without spin, by our plane-wave PAW DFT code. That relaxed the cell's atoms again at its volume, to 0.003 eV/Å, and found its force constants by perturbation theory, at 500 eV and Γ. They were interpolated to 4×4×4 wavevectors, with the long-ranged forces of the Born charges. A mode's diffusivity sums its couplings to the others by the heat flux, and we gave that sum's delta function a Gaussian's standard deviation of 1.1 meV, which is four spacings of the lower half of the modes. The modes have Bose–Einstein statistics, and the structure is frozen at every temperature. Anharmonicity, the long free paths of sound waves, any electrons' heat and a film's interfaces are left out.", "known_error": "It usually reads low, and it failed its check on films. For about 55 bulk oxide glasses at room temperature, it gave a median 0.8 of the measured value, and 0.65 to 1.1 for eight in ten. About a quarter of those were measured as diffusivities, which we multiplied by our own heat capacities. For 19 oxide and nitride films the median was 0.8 too, but that range was 0.5 to 1.6, and it predicted the changes between one laboratory's films no better than assuming none. In–Zn and In–Ga–Zn oxides read 0.45 to 0.75, and no oxide of Hf or Zr could be checked. Other temperatures are nearly unchecked, and the cold values can be much lower still, as Si₃N₄'s was at 100 K.", "at_300_k_w_per_m_k": 0.731, "along_x_y_and_z_at_300_k_w_per_m_k": [0.755, 0.709, 0.728], "by_temperature_w_per_m_k": {"100 K": 0.366, "150 K": 0.504, "200 K": 0.606, "250 K": 0.678, "300 K": 0.731, "400 K": 0.797, "500 K": 0.834, "600 K": 0.857}}, "dielectric_response": {"method": "Perturbation theory in r²SCAN+rVV10 by our DFT code, on a shifted 2×2×2 mesh, with the ions' part from the harmonic modes at Γ. One soft mode can dominate that part in a cell.", "known_error": "These weren't themselves checked against measurements. In 356 oxide cells both constants were a median 2% above those of a method in VASP, whose static constant erred by about 25% against measured oxides. That one was 1.6 to 1.8 times too high for five of nine films with much La or Zr, and only 0.4 to 0.6 of the four highest measured constants, those of Nb₂O₅, SrTa₂O₆, LaLuO₃ and a bismuth borate.", "electronic_dielectric_constant": 3.45, "static_dielectric_constant": 14.0, "mean_born_charges_e": {"Al": 2.74, "Ge": 3.35, "La": 4.02, "O": -2.09}}, "run_times": ["r²SCAN+rVV10 relaxation, perturbation theory with a field and Allen–Feldman sums in our DFT code (102 atoms): 572 s on 16 vCPUs (AMD EPYC)."]}